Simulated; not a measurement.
{"formula": "Sc8Co2In", "space_group": "Imm2", "property": "orbital make-up of the electronic states", "method": {"name": "r²SCAN, with Löwdin's projections of the states", "program": "our DFT code", "known_error": "In our tests on 61 crystals, our DFT code and VASP agreed within 0.05 eV on a centre and 1 point on a share nine times in ten, but another choice of orbitals often changes a share by 10 to 60% of itself, and typically moves a centre by 0.1 eV, or by 0.3 for an early metal's d and 0.7 for a metal's p."}, "notes": ["Our DFT code projects the states on free atoms' orbitals, made orthogonal by Löwdin's method, and our own script averages over energy, so counts and shares are approximate.", "A shell's centre is the mean energy of the middle 80% of its filled states, over all its element's atoms, and its marks are the means around their 10% and 90% points. Its count includes its share of the bonds, so a formally empty shell has one too.", "Energies are from the Fermi level, and states are counted down to −12 eV, or −17 for Sc 3d, In 5s and In 5p. A shell may have gaps between its marks, so its centre is a mean and needn't be a level. Weight in a distant band can pull a mark far out, and the centre too.", "Densities of states are of both spins, and are converged to about 5%, except beside narrow peaks and in dips. Those at the Fermi level are averaged over about 0.1 eV, so beside a steep edge they take in its tail.", "The rest of the states lies in shells that aren't named, such as most elements' outer s, or in no orbital, as between the atoms. Most metals' empty p shells aren't projected on, so their neighbours' counts and shares take in part of that weight.", "The d shell of Sc is wide enough to take in part of the neighbours' states, so its weight in the filled states and at the Fermi level can be too high.", "These states are calculated without spin–orbit coupling, which would split In 5p.", "The remaining notes are on the crystal's structure and ground state.", "r²SCAN puts the magnetic metals Cr, Fe and Co too low in energy beside many of their compounds, so one that has been made can seem unstable, most of all where that element is among its competing phases.", "r²SCAN can give a metal moments that are too large, or that the real one lacks, and can choose the wrong order."], "structure": {"cell": {"a": 4.899, "b": 14.779, "c": 6.338}, "sites": [["Sc", "2a", 0, 0, 0], ["Sc", "2b", 0, 0.5, 0.2422], ["Sc", "4d", 0, 0.1722, 0.6445], ["Sc", "4d", 0, 0.21, 0.1059], ["Sc", "4d", 0, 0.3893, 0.7824], ["Co", "4d", 0, 0.3292, 0.4056], ["In", "2a", 0, 0, 0.443]], "relaxed_in": "r²SCAN", "starting_structure": "a calculated one from the Alexandria database"}, "values": {"filled_shells": {"Sc 3d": {"electrons_per_atom": 1.9, "centre_eV": -1.4, "lower_mark_eV": -3.0, "upper_mark_eV": -0.3}, "Co 3d": {"electrons_per_atom": 7.8, "centre_eV": -2.01, "lower_mark_eV": -2.8, "upper_mark_eV": -1.1}, "In 5s": {"electrons_per_atom": 1.3, "centre_eV": -6.34, "lower_mark_eV": -7.0, "upper_mark_eV": -3.6}, "In 5p": {"electrons_per_atom": 3.0, "centre_eV": -2.23, "lower_mark_eV": -3.8, "upper_mark_eV": -0.9}}, "states_at_the_fermi_level_per_eV_per_atom": 0.53, "mean_states_per_eV_per_atom_in_ranges_from_the_fermi_level": {"−1.5 to 0 eV": 1.0, "−0.3 to 0 eV": 0.51, "0 to 0.3 eV": 0.8, "0 to 1.5 eV": 1.38}, "shares_at_the_fermi_level_percent": {"Sc 3d": 74, "Co 3d": 8, "In 5p": 3, "the rest": 14}, "states_at_the_fermi_level_per_eV_per_atom_of_its_element": {"Sc 3d": 0.55, "Co 3d": 0.24, "In 5s": 0.011, "In 5p": 0.18}}, "ground_state": {"method": "r²SCAN", "program": "our DFT code", "energy_above_hull_meV_per_atom": 60, "magnetic_order": "antiferromagnetic"}, "notes_on_the_results": {"notes": ["Within 1.5 eV of the Fermi level the density of states, per eV and atom and averaged over about 0.1 eV, is highest (1.88) at +1.25 eV. Within 1.5 eV of the Fermi level it is lowest (0.51) at −0.10 eV."]}, "run_times": {"this_property": ["Our DFT code, r²SCAN single point with density of states (22 atoms, 126 k-points, 770-point k-mesh for the density of states, spin-polarised): 3.7 min on 16 vCPUs (AMD EPYC)."]}}